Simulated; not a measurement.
{"formula": "C2H7N4SBr", "space_group": "P-1", "property": "relaxed structure and formation energy", "method": {"name": "r²SCAN+rVV10", "program": "dft", "known_error": "On molecular and organic crystals with hydrogen in our tests, none with a Hubbard U, it put 14 formation energies 0.1 eV per atom below their measured enthalpies, and made volumes 5% too small, on average. Its competing phases and elements may have used any of our builds. Put on one zero, their energies agreed within 0.13 meV per atom in nine of ten, but about one magnetic run in fifty ended in another state."}, "notes": ["The hull is built from a list of measured and predicted phases of these elements, in the same method. Most of those were relaxed by a learned potential and then loosely by DFT, which in a few left the potential's cell as it was.", "The formation energy leaves out zero-point energy, which matters with so much hydrogen, and in our tests those of compounds rich in N–H bonds lay 0.06 to 0.19 eV per atom below their measured enthalpies.", "The cohesive energy is relative to free atoms, and not to free molecules.", "An organic compound can lie far above the hull and still keep, since its bonds change only over high barriers.", "A label such as C1 counts that element's sites, in the structure's order.", "The formation energy is relative to graphite, H₂ molecules, N₂ molecules, orthorhombic S₈ and solid Br₂.", "Our list of phases has no other structure of this formula, so none was compared.", "In a crystal of molecules, the gap in r²SCAN+rVV10 was typically 35 to 45% narrower than by G₀W₀ in our tests."], "caution": "Some of these results are doubtful; see the notes after them.", "values": {"formation_energy_eV_per_atom": -0.306, "energy_above_hull_meV_per_atom": 52, "cohesive_energy_eV_per_atom": 4.01, "band_gap_eV": 3.45, "gap_is_direct": false, "least_direct_gap_eV": 3.62, "density_g_per_cm3": 2.03, "volume_Å3_per_atom": 10.84, "magnetic_order": "none", "dimensions_of_bonding": 0, "is_polar": false, "nearest_neighbours_Å": {"H–N": 1.01, "C–N": 1.32, "C–S": 1.68, "H–Br": 2.32}, "neighbours": {"C1": "3 N (2 at 1.32 and 1 at 1.36 Å)", "C2": "2 N at 1.32 and 1.38 Å (113° apart) and 1 S at 1.68 Å", "H1 and H4": "1 N at 1.02 Å, facing 1 Br at 2.52 to 2.59 Å (N–H···Br 139 to 151°)", "H2": "1 N at 1.01 Å, facing 1 Br at 2.83 Å (N–H···Br 141°)", "H3": "1 N at 1.02 Å, facing 1 S at 2.22 Å (N–H···S 136°)", "H5 and H6": "1 N at 1.02 Å, facing 1 Br at 2.32 to 2.49 Å (N–H···Br 140 to 166°)", "H7": "1 N at 1.02 Å, facing 1 S at 2.37 Å (N–H···S 170°)", "N1, N3 and N4": "2 H at 1.01 to 1.02 Å (118 to 121° apart) and 1 C at 1.32 Å", "N2": "1 H at 1.02 Å and 2 C at 1.36 and 1.38 Å (C–N–C 130°)", "S": "1 C at 1.68 Å", "Br": "1 H at 2.32 Å"}, "lowest_mixture_of_other_formulas": [{"formula": "NH4Br", "space_group": "P-43m", "share_of_atoms": 0.4, "formation_energy_eV_per_atom": -0.6, "structure_is_from": "the Materials Project"}, {"formula": "C3H6N6", "space_group": "P2_1/c", "share_of_atoms": 0.233, "formation_energy_eV_per_atom": -0.23}, {"formula": "(NH4)2S5", "space_group": "P2_1/c", "share_of_atoms": 0.2, "formation_energy_eV_per_atom": -0.3, "structure_is_from": "the Materials Project"}, {"formula": "C", "share_of_atoms": 0.087}, {"formula": "N2", "space_group": "P4_2/mnm", "share_of_atoms": 0.08, "formation_energy_eV_per_atom": -0.047, "structure_is_from": "the Materials Project"}], "energy_above_that_mixture_meV_per_atom": 52}, "measured": ["Measured at 295 K: a = 4.966 Å, b = 7.484 Å, c = 9.574 Å, α = 94.22°, β = 90.09° and γ = 104.01° (Perpétuo and Janczak, Acta Crystallographica C, 2008; COD 2016607). The relaxed volume is 5.5% smaller. In the measured cell, the relaxed fractional coordinates put every atom but H within 0.17 Å of its measured place, and every H within 0.39 Å. A measured place of H is often rough, above all where it was found with X-rays, which hardly see H and put it too near the atom that it is bonded to.", "Measured: volume 11.47 Å³/atom (295 K, diffraction)."], "structure": {"cell": {"a": 4.656, "b": 7.744, "c": 9.314, "alpha": 93.19, "beta": 91.52, "gamma": 103.93}, "sites": [["C", "2i", 0.0501, 0.1399, 0.2369], ["C", "2i", 0.2211, 0.6463, 0.6583], ["H", "2i", 0.058, 0.3871, 0.1754], ["H", "2i", 0.0061, 0.8923, 0.3036], ["H", "2i", 0.1935, 0.9731, 0.6017], ["H", "2i", 0.2293, 0.4473, 0.7929], ["H", "2i", 0.3207, 0.219, 0.0692], ["H", "2i", 0.2824, 0.0001, 0.1175], ["H", "2i", 0.432, 0.4464, 0.6378], ["N", "2i", 0.0642, 0.994, 0.6842], ["N", "2i", 0.023, 0.7001, 0.7482], ["N", "2i", 0.2397, 0.1226, 0.1373], ["N", "2i", 0.3092, 0.5076, 0.703], ["S", "2i", 0.3385, 0.7412, 0.5052], ["Br", "2i", 0.2758, 0.6993, 0.1033]], "relaxed_in": "r²SCAN+rVV10", "before_relaxation": {"source": "a measured one from the Crystallography Open Database", "space_group": "P-1", "cell": {"a": 4.966, "b": 7.484, "c": 9.574, "alpha": 94.22, "beta": 90.09, "gamma": 104.01}, "sites": [["C", "2i", 0.0473, 0.1463, 0.23], ["C", "2i", 0.2235, 0.6433, 0.6619], ["H", "2i", 0.045, 0.397, 0.196], ["H", "2i", 0.049, 0.908, 0.289], ["H", "2i", 0.143, 0.967, 0.632], ["H", "2i", 0.256, 0.446, 0.77], ["H", "2i", 0.277, 0.236, 0.08], ["H", "2i", 0.282, 0.049, 0.118], ["H", "2i", 0.433, 0.458, 0.634], ["N", "2i", 0.0382, 0.9895, 0.6932], ["N", "2i", 0.0405, 0.6947, 0.7545], ["N", "2i", 0.2246, 0.1378, 0.1304], ["N", "2i", 0.306, 0.4972, 0.6972], ["S", "2i", 0.3313, 0.7457, 0.5151], ["Br", "2i", 0.2886, 0.6998, 0.1044]]}}, "notes_on_the_results": {"notes": ["DFT reaches this structure both by itself and after a learned potential has taken the relaxation's first steps. No distortion of lower symmetry was looked for, except any that an order of spins or orbitals brings, so the crystal may be unstable against one.", "Its volume ends 6% smaller and its cell's a ends 6% shorter than in the measured structure from which it began. The calculation leaves out thermal and zero-point expansion.", "Through its 3 N, C1 shares a corner with 1 C (C–N–C 130°). Through its 2 N and 1 S, C2 shares a corner with 1 C (C–N–C 130°). That count leaves out Br.", "The strongest bonds, judged by their lengths, form separate C₂H₇N₄S groups and single Br atoms, and the shortest contact between those is H–Br at 2.32 Å. Between atoms other than H it is C–N at 3.21 Å.", "No moments survive from a start with parallel spins.", "The band gap is indirect, from the zone-boundary point k = (0, 0.5, −0.5) to the zone-boundary point k = (−0.5, 0.5, 0.5). The least direct gap lies at a point near k = (−0.29, 0.3, 0.4). Here k is in the reciprocal axes of the conventional cell."]}, "run_times": {"relaxation_and_ground_state": ["The learned potential PET-MAD, first guess at the structure, which DFT may not use (30 atoms): 23 s on 4 vCPUs (AMD EPYC).", "r²SCAN+rVV10 single point, 2 runs (30 atoms, 30 k-points, spin-polarised): 8 to 9 s each on 16 vCPUs (AMD EPYC).", "r²SCAN+rVV10 relaxation, 5 runs (30 atoms): from 8 s (30 k-points, 2 steps) to 21 s (30 k-points, 12 steps) on 16 vCPUs (AMD EPYC), summing to 70 s.", "r²SCAN+rVV10 single point with band energies, 3 runs (30 atoms, 30 k-points): from 6 s (bands at 15 k-points) to 10 s (bands at 138 k-points) on 16 vCPUs (AMD EPYC), summing to 24 s.", "Together these used 31 vCPU-minutes."]}}